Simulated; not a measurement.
{"formula": "BiOF", "space_group": "Pnma", "property": "Bader charges", "method": {"name": "r²SCAN+rVV10, with Bader's analysis of the density", "program": "our DFT code", "known_error": "In our tests on over 100 crystals, our DFT code's and VASP's mean charges of an element differed by 0.01 e in the median, and by about 0.3 e at most, in perchlorates, where our DFT code's match a calculation with all the electrons."}, "notes": ["A Bader charge is not an oxidation state: in a salt it's usually smaller, and in an alloy it also counts how the atoms share the space.", "Our own script averages the atoms' charges, and gives any maximum of the density on a bond between two like atoms of a non-metal or metalloid to those atoms.", "The values leave out spin–orbit coupling.", "The remaining notes are on the crystal's structure and ground state.", "Without spin–orbit coupling, a wide gap in r²SCAN+rVV10 of an oxide of Bi is typically within about 10% of the measured edge of absorption.", "With spin–orbit coupling a gap in r²SCAN+rVV10 is usually too narrow, so it needn't be nearer the real one than the gap without."], "caution": "The crystal's structure or ground state is in some doubt; see the notes after the results.", "values": {"mean_charges_e": {"Bi": 2.05, "O": -1.24, "F": -0.81}, "mean_basin_volumes_Å3": {"Bi": 17.2, "O": 12.4, "F": 13.1}}, "structure": {"cell": {"a": 6.227, "b": 3.742, "c": 7.329}, "sites": [["Bi", "4c", 0.2194, 0.25, 0.0888], ["O", "4c", 0.3626, 0.25, 0.4353], ["F", "4c", 0.4519, 0.25, 0.8328]], "relaxed_in": "r²SCAN+rVV10", "starting_structure": "a calculated one from the Materials Project"}, "ground_state": {"method": "r²SCAN+rVV10", "program": "our DFT code", "energy_above_hull_meV_per_atom": 14, "magnetic_order": "none"}, "notes_on_the_results": {"notes": ["The remaining notes are on the crystal's structure and ground state.", "The crystal lies 14 meV per atom above another structure of this formula, a measured one (COD 1008842) in space group P4/nmm."]}, "run_times": {"this_property": ["Our DFT code, r²SCAN+rVV10 single point with Bader charges (12 atoms, 224 k-points): 19 s on 4 vCPUs (AMD EPYC)."]}}